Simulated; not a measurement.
{"formula": "Ca2Y3Sn4", "space_group": "P2_1/c", "property": "electric field gradients and quadrupole couplings", "method": {"name": "r²SCAN", "program": "dft", "known_error": "In our tests on 74 crystals, none a known magnet or with a U, 83 quadrupole couplings lay typically 10% from the measured ones, but small ones can be far off, and in four salts with nearly degenerate d orbitals Fe's Mössbauer splittings were mostly 1.6 to 3 times too large."}, "notes": ["The gradients are for atoms at rest. Vzz is the tensor's principal value of largest size. A coupling is the size of eQVzz/h, for the isotope's tabulated quadrupole moment Q (Stone, IAEA, INDC(NDS)-0833, 2021). A site's number counts its element's sites in the structure's order.", "Spin–orbit coupling is left out, which can move the gradients at and beside Sn. In our tests it moved some heavy elements' by next to nothing, and Bi's in Bi₂Se₃ by over half.", "The gradients are those of the magnetic state, whose order, uneven filling of the orbitals or slight distortion can give a site a gradient or an asymmetry that the structure's symmetry forbids. Where it makes a site's atoms differ, the largest is given. An NQR line leaves out the hyperfine field of that order, which would split it."], "caution": "Some of these results are doubtful; see the notes after them.", "values": {"sites": {"Ca": {"Vzz_1e21_V_per_m2": -1.02, "asymmetry": 0.92, "Vzz_axis": "towards a neighbouring Sn", "isotope": "43Ca", "quadrupole_coupling_size_MHz": 1.01, "highest_NQR_line_MHz": 0.197}, "Y1": {"Vzz_1e21_V_per_m2": 4.1, "asymmetry": 0.97}, "Y2": {"Vzz_1e21_V_per_m2": 3.81, "asymmetry": 0.73}, "Sn1": {"Vzz_1e21_V_per_m2": 17.4, "asymmetry": 0.67}, "Sn2": {"Vzz_1e21_V_per_m2": 20.8, "asymmetry": 0.44}}}, "structure": {"cell": {"a": 8.292, "b": 8.428, "c": 7.941, "beta": 107.17}, "sites": [["Ca", "4e", 0.3082, 0.1834, 0.4324], ["Y", "2a", 0, 0, 0], ["Y", "4e", 0.2547, 0.6692, 0.2473], ["Sn", "4e", 0.0061, 0.1292, 0.633], ["Sn", "4e", 0.4145, 0.534, 0.6392]], "relaxed_in": "r²SCAN", "starting_structure": "a guess, made by putting other elements into another crystal's structure, and relaxing or resizing it with learned potentials"}, "ground_state": {"method": "r²SCAN", "program": "dft", "energy_above_hull_meV_per_atom": 0, "magnetic_order": "ferromagnetic", "kind_of_order_is_decided_in_this_method": false}, "notes_on_the_results": {"notes": ["At Y1, Y2, Sn1 and Sn2, a coarser mesh of k-points may change the gradient by up to a quarter, or by 0.04 × 10²¹ V/m² where it is small.", "Where the asymmetry is near 1, Vzz's sign and axis say little.", "The remaining notes are on the crystal's structure and ground state.", "The magnetic order is undecided, since the lowest states are too close to rank with confidence. DFT often gives a metal weak moments that the real one lacks, so this one's may not be real."]}, "run_times": {"this_property": ["r²SCAN single point with electric field gradients, 2 runs (18 atoms, spin-polarised): 1.9 min (180 k-points) and 3.1 min (352 k-points) on 16 vCPUs (AMD EPYC)."]}}